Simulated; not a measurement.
{"formula": "Co2NbIn", "space_group": "Fm-3m", "property": "magnetocrystalline anisotropy and orbital moments", "method": {"name": "r²SCAN with spin–orbit coupling, by second variation with a local stand-in for r²SCAN's exchange–correlation kernel in the spins' response", "program": "dft", "known_error": "We haven't tested its orbital moments against measurements."}, "notes": ["Orbital moments are means over a site's atoms, within atomic spheres, in second variation, and positive where parallel to the atom's spin.", "The finest k-mesh has 729 points, with 45 empty bands and a smearing of 0.1 eV.", "The remaining notes are on the crystal's structure and ground state.", "r²SCAN can give a metal moments that are too large, or that the real one lacks, and can choose the wrong order."], "values": {"anisotropy_constant_MJ_per_m3": null, "spin_magnetisation_T": 0.4, "orbital_moments_μB": {"spins along a": {"Co": 0.038, "Nb": -0.005}}}, "structure": {"cell": {"a": 6.14}, "sites": [["Co", "8c", 0.25, 0.25, 0.25], ["Nb", "4a", 0, 0, 0], ["In", "4b", 0.5, 0.5, 0.5]], "relaxed_in": "r²SCAN", "starting_structure": "a calculated one from the Open Quantum Materials Database"}, "ground_state": {"method": "r²SCAN", "program": "dft", "energy_above_hull_meV_per_atom": 0, "magnetic_order": "ferromagnetic"}, "notes_on_the_results": {"notes": ["Spin–orbit coupling is added to the collinear state by second variation. In r²SCAN the spin moments within atomic spheres are Co 1.23, Nb −0.16 μB.", "The crystal and its order are cubic, so to second order in the coupling no direction is favoured. The fourth-order constant that is left isn't calculated. In a metal it is usually some hundredths of a MJ/m³, but can be much more where an atom has a large orbital moment."]}, "run_times": {"this_property": ["r²SCAN single point with force-theorem magnetic anisotropy (4 atoms, 9×9×9 k-mesh, spin-polarised): 19 s on 4 vCPUs (AMD EPYC)."]}}